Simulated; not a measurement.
{"material": "NaSbO₃/LaAl₀.₅Sc₀.₅O₃ on NaSbO₃(001)", "family": "junctions of perovskite oxides", "design": {"substrate": "NaSbO3", "face": "001", "first": "NaSbO3", "second": "LaAl0.5Sc0.5O3"}, "junction": "NaSbO₃/LaAl₀.₅Sc₀.₅O₃ on NaSbO₃(001)", "structure": "perovskite", "substrate": "NaSbO₃", "face": "(001)", "method": {"program": "dft", "version": "0.2.0 for most permittivities and relaxations of superlattices", "settings": "PAW at 520 eV. Each layer is relaxed in r²SCAN as a strained bulk crystal. Its band edges are those of a dielectric-dependent hybrid, which is PBE0 with its share of exact exchange set once to the inverse of the layer's electronic permittivity in r²SCAN. r²SCAN adds the shifts from a finer k-mesh and from spin–orbit coupling. The potentials at the atoms of an r²SCAN superlattice line up the two layers, whose middles are held while the interfaces relax, and the barriers are the mean of its two interfaces'."}, "check_against_measurements": {"summary": "The barrier for holes was compared with five measured junctions (Schafranek et al., 2011; Treske et al., 2015; Baniecki et al., 2017; Kim et al., 2019; Hoffmann et al., 2026), which are too few for a verdict. Two of the five are photoemission values that their authors think 0.3 and 0.4 eV too small, and two more junctions were left out since laboratories disagree. Its mean error was 0.58 eV in a value, more than the measured values' mean size of 0.34 eV, and 0.43 eV in a change between two junctions, which beats predicting no change (0.73 eV) only through one of the five. Two barriers calculated as 1.1 eV were measured as 0.16 and 0.30 eV, and one calculated as −0.54 eV as 0.15 eV. HSE06, which hadn't been chosen beforehand, did better on the same five, with 0.37 eV in a value and 0.16 eV in a change. The barrier for electrons did worse than predicting no change, with a mean error of 1.2 eV on six junctions, whose values were derived from valence offsets and gaps, or from tunnelling fits that their authors call underestimates (Kim et al., 2017 and 2019; Cho et al., 2021). Alloys and the gaps are unchecked.", "properties": {"barrier for holes": {"bar": "missed, with too few cases, an error in a change of 0.43 eV, against a bar of 0.35 and 0.73 for predicting no change, and an error in a value of 0.58 eV, against a bar of 0.17", "least_change_taken_as_resolved": "0.75 eV"}}, "failed": {"barrier for electrons": "an error in a change of 0.83 eV, against a bar of 0.13 and 0.27 for predicting no change"}}, "warnings": "An alloy is one small ordered cell, the interfaces are undoped, and the atoms don't vibrate. Whether a layer could be grown, or would relax its strain, separate or take another structure, is untested. Each bulk layer keeps a centre of inversion, so a ferroelectric is calculated unpolarised. The superlattice's free planes can polarise. In five junctions with a titanate, barring their moves in the plane changed the r²SCAN line-up by up to 0.05 eV. Relaxed in the DFT code's r²SCAN, eleven alloys' lattice constants lay from 0.1% below to 0.8% above the interpolated ones, so an alloy's strains can be out by that much. Two B cations in equal amounts are in rock-salt order, whose gap may be far from a random alloy's. The layers share an AO plane at one interface and a BO₂ plane at the other, and the barriers are the mean of the two. Those planes leave no charge even where the cations' valences differ, so any electron gas is left out.", "definitions": "The barrier for electrons is the second layer's conduction edge less the first's, and that for holes is the first's valence edge less the second's. Of the four methods, the last is the result, and the only one that the check against measurements speaks of. The substrate only sets the lattice in the plane. Strain is positive under tension, against a lattice that in an alloy is interpolated linearly between calculated ones.", "barriers_from_the_first_layer_into_the_second_eV": {"r²SCAN": {"electrons": 2.617, "holes": -0.48}, "HSE06": {"electrons": 2.782, "holes": -0.608}, "dielectric-dependent hybrid": {"electrons": 2.704, "holes": -0.868}, "that hybrid with spin–orbit coupling": {"electrons": 2.703, "holes": -0.871}}, "calculated_alignment": "staggered (type II)", "layers": [{"material": "NaSbO₃", "is_an_ordered_model_of_an_alloy": false, "strains_along_the_cell_vectors_in_the_plane_percent": [0.0, 0.0], "principal_strains_in_the_plane_percent": [0.0, 0.0], "strain_along_the_growth_percent": 0.1, "mean_bonds_A": {"Sb–O": 1.981}, "mean_B_O_B_angles_degrees": {"in the plane": 151.1, "across the plane": 151.4}, "electronic_permittivity_r2scan": 3.89, "share_of_exact_exchange": 0.257, "orbitals_of_the_edges_r2scan": {"valence": {"O 2p": 0.999}, "conduction": {"O 2s": 0.185, "O 2p": 0.42, "Sb 5s": 0.33, "Na 3s": 0.063}}, "gap_eV": {"r²SCAN": 2.115, "HSE06": 3.02, "dielectric-dependent hybrid": 3.811, "that hybrid with spin–orbit coupling": 3.815}, "structure_before_relaxing_A": {"symbols": ["O", "O", "O", "O", "O", "O", "O", "O", "O", "O", "O", "O", "Sb", "Sb", "Sb", "Sb", "Na", "Na", "Na", "Na"], "cell": [[5.426, 0.0, 0.0], [0.0, 5.426, 0.0], [0.0, 0.0, 7.673]], "positions": [[1.22085, 1.49215, -0.191838], [3.93385, 1.22085, 0.191838], [1.49215, 4.20515, -0.191838], [4.20515, 3.93385, 0.191838], [0.271282, 0.0, 1.91825], [2.441718, 2.713, 1.91825], [1.22085, 1.49215, 4.028338], [3.93385, 1.22085, 3.644662], [1.49215, 4.20515, 4.028338], [4.20515, 3.93385, 3.644662], [-0.271282, 0.0, 5.75475], [2.984282, 2.713, 5.75475], [0.0, 0.0, 0.0], [2.713, 2.713, 0.0], [0.0, 0.0, 3.8365], [2.713, 2.713, 3.8365], [2.713, 0.0, 1.91825], [0.0, 2.713, 1.91825], [2.713, 0.0, 5.75475], [0.0, 2.713, 5.75475]]}, "structure_after_relaxing_A": {"symbols": ["O", "O", "O", "O", "O", "O", "O", "O", "O", "O", "O", "O", "Sb", "Sb", "Sb", "Sb", "Na", "Na", "Na", "Na"], "cell": [[5.426, 0.0, 0.0], [0.0, 5.426, 0.0], [0.0, 0.0, 7.681009]], "positions": [[1.101433, 1.60274, 7.337622], [3.814433, 1.11026, 0.343386], [1.611567, 4.31574, 7.337622], [4.324567, 3.82326, 0.343386], [0.472656, 0.124583, 1.920252], [2.240344, 2.837583, 1.920252], [1.101433, 1.60274, 4.183891], [3.814433, 1.11026, 3.497118], [1.611567, 4.31574, 4.183891], [4.324567, 3.82326, 3.497118], [4.953344, -0.124583, 5.760757], [3.185656, 2.588417, 5.760757], [-0.0, -0.0, 0.0], [2.713, 2.713, 0.0], [0.0, -0.0, 3.840504], [2.713, 2.713, 3.840504], [2.750811, -0.203091, 1.920252], [-0.037811, 2.509909, 1.920252], [2.675189, 0.203091, 5.760757], [0.037811, 2.916091, 5.760757]]}}, {"material": "LaAl₀.₅Sc₀.₅O₃", "is_an_ordered_model_of_an_alloy": true, "strains_along_the_cell_vectors_in_the_plane_percent": [-2.2, -2.2], "principal_strains_in_the_plane_percent": [-2.2, -2.2], "strain_along_the_growth_percent": 1.77, "mean_bonds_A": {"Al–O": 1.897, "Sc–O": 2.058}, "mean_B_O_B_angles_degrees": {"in the plane": 156.5, "across the plane": 165.1}, "electronic_permittivity_r2scan": 4.6, "share_of_exact_exchange": 0.217, "orbitals_of_the_edges_r2scan": {"valence": {"O 2p": 0.947, "La 5p": 0.021, "La 5d": 0.025}, "conduction": {"O 2s": 0.038, "O 2p": 0.061, "Sc 3d": 0.006, "La 5d": 0.827, "La 4f": 0.066}}, "gap_eV": {"r²SCAN": 4.253, "HSE06": 5.194, "dielectric-dependent hybrid": 5.647, "that hybrid with spin–orbit coupling": 5.647}, "structure_before_relaxing_A": {"symbols": ["O", "O", "O", "O", "O", "O", "O", "O", "O", "O", "O", "O", "Al", "Sc", "Sc", "Al", "La", "La", "La", "La"], "cell": [[5.426, 0.0, 0.0], [0.0, 5.426, 0.0], [0.0, 0.0, 7.951376]], "positions": [[1.22085, 1.49215, -0.198786], [3.93385, 1.22085, 0.198786], [1.49215, 4.20515, -0.198786], [4.20515, 3.93385, 0.198786], [0.271298, 0.0, 1.987844], [2.441702, 2.713, 1.987844], [1.49215, 1.22085, 4.174474], [4.20515, 1.49215, 3.776902], [1.22085, 3.93385, 4.174474], [3.93385, 4.20515, 3.776902], [-0.271298, 0.0, 5.963532], [2.984298, 2.713, 5.963532], [0.0, 0.0, 0.0], [2.713, 2.713, 0.0], [0.0, 0.0, 3.975688], [2.713, 2.713, 3.975688], [2.713, 0.0, 1.987844], [0.0, 2.713, 1.987844], [2.713, 0.0, 5.963532], [0.0, 2.713, 5.963532]]}, "structure_after_relaxing_A": {"symbols": ["O", "O", "O", "O", "O", "O", "O", "O", "O", "O", "O", "O", "Al", "Sc", "Sc", "Al", "La", "La", "La", "La"], "cell": [[5.426, 0.0, 0.0], [0.0, 5.426, 0.0], [0.045607, -0.066899, 7.984522]], "positions": [[1.095872, 1.476018, 7.728127], [3.871982, 1.038046, 0.014823], [1.599624, 4.321055, 7.969699], [4.375735, 3.883084, 0.256395], [0.190323, 0.172843, 1.922269], [2.54548, 2.506707, 2.069992], [1.685538, 1.136634, 4.248656], [4.289821, 1.641505, 3.977438], [1.181786, 3.717597, 4.007084], [3.786068, 4.222467, 3.735866], [5.281283, -0.239742, 6.062253], [2.926127, 2.852394, 5.91453], [-0.0, -0.0, -0.0], [2.713, 2.713, -0.0], [0.022803, -0.033449, 3.992261], [2.735803, 2.679551, 3.992261], [2.719843, -0.002314, 1.970793], [0.015961, 2.681865, 2.021468], [2.751764, -0.064584, 6.013729], [0.029646, 2.677236, 5.963054]]}}], "superlattice": {"thicknesses_A": {"LaAl₀.₅Sc₀.₅O₃": 22.0, "NaSbO₃": 25.0}, "atoms_held": [1, 3, 6, 8, 11, 14, 17, 20, 23, 26, 29, 31, 34, 36, 39, 42, 45, 48, 51, 53, 56, 59, 63, 66, 70, 73, 76, 79, 82, 85, 89, 92, 95, 98, 102, 105, 108, 111, 115, 118], "structure_before_relaxing_A": {"symbols": ["O", "O", "O", "O", "O", "O", "O", "O", "O", "O", "O", "O", "O", "O", "O", "O", "O", "O", "O", "O", "O", "O", "O", "O", "O", "O", "O", "O", "O", "O", "O", "O", "O", "Al", "Al", "Al", "Sc", "Sc", "Sc", "Sc", "Sc", "Al", "Al", "Al", "La", "La", "La", "La", "La", "La", "La", "La", "La", "La", "La", "O", "O", "O", "O", "O", "O", "O", "O", "O", "O", "O", "O", "O", "O", "O", "O", "O", "O", "O", "O", "O", "O", "O", "O", "O", "O", "O", "O", "O", "O", "O", "O", "O", "O", "O", "O", "O", "O", "O", "Sb", "Sb", "Sb", "Sb", "Sb", "Sb", "Sb", "Sb", "Sb", "Sb", "Sb", "Sb", "Sb", "Na", "Na", "Na", "Na", "Na", "Na", "Na", "Na", "Na", "Na", "Na", "Na", "Na"], "cell": [[5.426, 0.0, 0.0], [0.0, 5.426, 0.0], [0.125419, -0.183972, 46.920715]], "positions": [[1.175684, 1.358945, 46.66432], [1.095872, 1.476018, 7.728127], [1.141479, 1.409119, 15.712649], [3.917589, 0.971147, 7.999345], [3.963196, 0.904248, 15.983867], [1.679436, 4.203982, 46.905892], [1.599624, 4.321055, 7.969699], [1.645231, 4.254156, 15.954221], [4.421342, 3.816185, 8.240917], [4.466949, 3.749286, 16.225439], [0.190323, 0.172843, 1.922269], [0.23593, 0.105944, 9.906791], [0.281537, 0.039045, 17.891313], [2.54548, 2.506707, 2.069992], [2.591087, 2.439808, 10.054514], [2.636694, 2.372909, 18.039036], [1.685538, 1.136634, 4.248656], [1.731145, 1.069735, 12.233178], [1.776752, 1.002836, 20.2177], [4.289821, 1.641505, 3.977438], [4.335428, 1.574606, 11.96196], [4.381035, 1.507707, 19.946482], [1.181786, 3.717597, 4.007084], [1.227393, 3.650698, 11.991606], [1.273, 3.583799, 19.976128], [3.786068, 4.222467, 3.735866], [3.831675, 4.155568, 11.720388], [3.877282, 4.088669, 19.70491], [5.281283, 5.186258, 6.062253], [5.32689, 5.119359, 14.046775], [2.926127, 2.852394, 5.91453], [2.971734, 2.785495, 13.899052], [3.017341, 2.718596, 21.883574], [0.0, -0.0, -0.0], [0.045607, 5.359101, 7.984522], [0.091214, 5.292202, 15.969044], [2.758607, 2.646101, 7.984522], [2.804214, 2.579202, 15.969044], [0.022803, 5.392551, 3.992261], [0.06841, 5.325652, 11.976783], [0.114017, 5.258753, 19.961305], [2.735803, 2.679551, 3.992261], [2.78141, 2.612652, 11.976783], [2.827017, 2.545753, 19.961305], [2.719843, -0.002314, 1.970793], [2.76545, 5.356787, 9.955315], [2.811057, 5.289888, 17.939837], [0.015961, 2.681865, 2.021468], [0.061568, 2.614966, 10.00599], [0.107175, 2.548067, 17.990512], [2.751764, 5.361416, 6.013729], [2.797371, 5.294517, 13.998251], [0.029646, 2.677236, 5.963054], [0.075253, 2.610337, 13.947576], [0.12086, 2.543438, 21.932098], [1.226852, 1.418768, 23.534301], [1.226852, 1.418768, 31.21531], [1.226852, 1.418768, 38.896319], [3.939852, 0.926288, 24.221074], [3.939852, 0.926288, 31.902083], [3.939852, 0.926288, 39.583092], [3.814433, 1.11026, 0.343386], [1.736986, 4.131768, 23.534301], [1.736986, 4.131768, 31.21531], [1.736986, 4.131768, 38.896319], [4.449986, 3.639288, 24.221074], [4.449986, 3.639288, 31.902083], [4.449986, 3.639288, 39.583092], [4.324567, 3.82326, 0.343386], [0.598075, -0.059389, 25.79794], [0.598075, -0.059389, 33.478949], [0.598075, -0.059389, 41.159958], [2.365763, 2.653611, 25.79794], [2.365763, 2.653611, 33.478949], [2.365763, 2.653611, 41.159958], [1.226852, 1.418768, 28.061579], [1.226852, 1.418768, 35.742588], [1.226852, 1.418768, 43.423597], [3.939852, 0.926288, 27.374806], [3.939852, 0.926288, 35.055815], [3.939852, 0.926288, 42.736824], [1.736986, 4.131768, 28.061579], [1.736986, 4.131768, 35.742588], [1.736986, 4.131768, 43.423597], [4.449986, 3.639288, 27.374806], [4.449986, 3.639288, 35.055815], [4.449986, 3.639288, 42.736824], [5.078763, 5.117445, 21.957436], [5.078763, 5.117445, 29.638445], [5.078763, 5.117445, 37.319454], [5.078763, 5.117445, 45.000463], [3.311075, 2.404445, 29.638445], [3.311075, 2.404445, 37.319454], [3.311075, 2.404445, 45.000463], [0.125419, 5.242028, 23.877688], [0.125419, 5.242028, 31.558697], [0.125419, 5.242028, 39.239706], [2.838419, 2.529028, 23.877688], [2.838419, 2.529028, 31.558697], [2.838419, 2.529028, 39.239706], [2.713, 2.713, 0.0], [0.125419, 5.242028, 27.718192], [0.125419, 5.242028, 35.399201], [0.125419, 5.242028, 43.08021], [2.838419, 2.529028, 27.718192], [2.838419, 2.529028, 35.399201], [2.838419, 2.529028, 43.08021], [2.87623, 5.038937, 25.79794], [2.87623, 5.038937, 33.478949], [2.87623, 5.038937, 41.159958], [0.087608, 2.325937, 25.79794], [5.513608, 2.325937, 33.478949], [5.513608, 2.325937, 41.159958], [2.800608, 0.019119, 21.957436], [2.800608, 0.019119, 29.638445], [2.800608, 0.019119, 37.319454], [2.800608, 0.019119, 45.000463], [0.16323, 2.732119, 29.638445], [0.16323, 2.732119, 37.319454], [0.16323, 2.732119, 45.000463]]}, "structure_after_relaxing_A": {"symbols": ["O", "O", "O", "O", "O", "O", "O", "O", "O", "O", "O", "O", "O", "O", "O", "O", "O", "O", "O", "O", "O", "O", "O", "O", "O", "O", "O", "O", "O", "O", "O", "O", "O", "Al", "Al", "Al", "Sc", "Sc", "Sc", "Sc", "Sc", "Al", "Al", "Al", "La", "La", "La", "La", "La", "La", "La", "La", "La", "La", "La", "O", "O", "O", "O", "O", "O", "O", "O", "O", "O", "O", "O", "O", "O", "O", "O", "O", "O", "O", "O", "O", "O", "O", "O", "O", "O", "O", "O", "O", "O", "O", "O", "O", "O", "O", "O", "O", "O", "O", "Sb", "Sb", "Sb", "Sb", "Sb", "Sb", "Sb", "Sb", "Sb", "Sb", "Sb", "Sb", "Sb", "Na", "Na", "Na", "Na", "Na", "Na", "Na", "Na", "Na", "Na", "Na", "Na", "Na"], "cell": [[5.426, 0.0, 0.0], [0.0, 5.426, 0.0], [0.125419, -0.183972, 46.920715]], "positions": [[1.307268, 1.346358, 46.808564], [1.095872, 1.476018, 7.728127], [1.137581, 1.407389, 15.693882], [3.917589, 0.971147, 7.999345], [3.968809, 0.896713, 16.020804], [1.649244, 4.079605, 46.876354], [1.599624, 4.321055, 7.969699], [1.660273, 4.258378, 15.915196], [4.421342, 3.816185, 8.240917], [4.477862, 3.733854, 16.188329], [0.23979, 0.051853, 1.908283], [0.23593, 0.105944, 9.906791], [0.318197, -0.018508, 17.870463], [2.498221, 2.638316, 1.991994], [2.591087, 2.439808, 10.054514], [2.579516, 2.424604, 17.993448], [1.68576, 1.148085, 4.193011], [1.731145, 1.069735, 12.233178], [1.651589, 1.124319, 20.14944], [4.267468, 1.634683, 3.896457], [4.335428, 1.574606, 11.96196], [4.297826, 1.432104, 19.781506], [1.185656, 3.71412, 4.060073], [1.227393, 3.650698, 11.991606], [1.37379, 3.677273, 20.007452], [3.775287, 4.223418, 3.772741], [3.831675, 4.155568, 11.720388], [3.995109, 3.954793, 19.672344], [5.274982, 5.210358, 6.054301], [5.32689, 5.119359, 14.046775], [2.945038, 2.812014, 5.914875], [2.971734, 2.785495, 13.899052], [3.149881, 2.507935, 21.984089], [0.006953, 0.026632, -0.083955], [0.045607, 5.359101, 7.984522], [0.100855, 5.280627, 15.962003], [2.758607, 2.646101, 7.984522], [2.803953, 2.575941, 15.955215], [0.020004, 5.385992, 3.971432], [0.06841, 5.325652, 11.976783], [0.115566, 5.27202, 19.932197], [2.736224, 2.693879, 4.015499], [2.78141, 2.612652, 11.976783], [2.819737, 2.522924, 19.882905], [2.698652, -0.009778, 1.98636], [2.76545, 5.356787, 9.955315], [2.825471, 5.268122, 17.977095], [0.008305, 2.684572, 1.996029], [0.061568, 2.614966, 10.00599], [0.114888, 2.53619, 17.939679], [2.744609, 5.368308, 6.01108], [2.797371, 5.294517, 13.998251], [0.021892, 2.677054, 5.967762], [0.075253, 2.610337, 13.947576], [0.140699, 2.543079, 21.680496], [1.192085, 1.436894, 23.630792], [1.226852, 1.418768, 31.21531], [1.228581, 1.413586, 38.894338], [3.930597, 0.90903, 24.278859], [3.939852, 0.926288, 31.902083], [3.936164, 0.920374, 39.582592], [3.97831, 1.23388, 0.311723], [1.713911, 4.11454, 23.536904], [1.736986, 4.131768, 31.21531], [1.736795, 4.128841, 38.892646], [4.497703, 3.567605, 24.201115], [4.449986, 3.639288, 31.902083], [4.454883, 3.630078, 39.580842], [4.204434, 3.981349, 0.354819], [0.60332, -0.079086, 25.830035], [0.598075, -0.059389, 33.478949], [0.591732, -0.061376, 41.183742], [2.36734, 2.678137, 25.819117], [2.365763, 2.653611, 33.478949], [2.364143, 2.652571, 41.14986], [1.224252, 1.421882, 28.068295], [1.226852, 1.418768, 35.742588], [1.239704, 1.432285, 43.435502], [3.944852, 0.933033, 27.384745], [3.939852, 0.926288, 35.055815], [3.943637, 0.922692, 42.760373], [1.735951, 4.132879, 28.085456], [1.736986, 4.131768, 35.742588], [1.764638, 4.132236, 43.430259], [4.44368, 3.647229, 27.380162], [4.449986, 3.639288, 35.055815], [4.457334, 3.63506, 42.746808], [5.178905, 5.201371, 22.028255], [5.067987, 5.115231, 29.645701], [5.078763, 5.117445, 37.319454], [5.187536, 5.132332, 45.045449], [3.318431, 2.400819, 29.642811], [3.311075, 2.404445, 37.319454], [3.303189, 2.43871, 44.984468], [0.110658, 5.218199, 23.932045], [0.125419, 5.242028, 31.558697], [0.128298, 5.238832, 39.257924], [2.841776, 2.512102, 23.906746], [2.838419, 2.529028, 31.558697], [2.838889, 2.527107, 39.238769], [2.727309, 2.722586, -0.061876], [0.122824, 5.240544, 27.74351], [0.125419, 5.242028, 35.399201], [0.131719, 5.237144, 43.137474], [2.839302, 2.531447, 27.736009], [2.838419, 2.529028, 35.399201], [2.843895, 2.525851, 43.056975], [2.864668, 5.037559, 25.846654], [2.87623, 5.038937, 33.478949], [2.878874, 5.043675, 41.181866], [0.094859, 2.309547, 25.84498], [5.513608, 2.325937, 33.478949], [5.515178, 2.31821, 41.17884], [2.83759, -0.226331, 21.651397], [2.799165, 0.02387, 29.660038], [2.800608, 0.019119, 37.319454], [2.842105, -0.049103, 45.047071], [0.164754, 2.733145, 29.6579], [0.16323, 2.732119, 37.319454], [0.175731, 2.704256, 45.050549]]}}, "run_times": ["r²SCAN relaxation of a strained layer in the DFT code, 4 runs (20 atoms): 31 to 166 s each on 16 vCPUs (AMD EPYC, Intel Xeon).", "r²SCAN bands and permittivity of a strained layer in the DFT code, 2 runs (20 atoms): 69 to 72 s each on 16 vCPUs (AMD EPYC).", "r²SCAN, HSE06, dielectric-dependent hybrid and spin–orbit levels of a strained layer in the DFT code, 2 runs (20 atoms): 76 to 136 s each on 16 vCPUs (AMD EPYC).", "r²SCAN relaxation of the superlattice (120 atoms): 241 s on 16 vCPUs (AMD EPYC)."]}